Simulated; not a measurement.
{"formula": "Zn2FeTa2O8", "space_group": "C2/c", "property": "relaxed structure and formation energy", "method": {"name": "r²SCAN+U (U = 2.5 eV on Fe)", "program": "dft", "known_error": "On oxides and halides with a U in our tests, it missed measured formation enthalpies by 0.03 eV per atom and volumes by 1% on average. Its competing phases and elements may have used any of our builds. Put on one zero, their energies agreed within 0.13 meV per atom in nine of ten, but about one magnetic run in fifty ended in another state."}, "notes": ["A learned potential took the relaxation's first steps, and DFT finished it. No distortion of lower symmetry was looked for, except any that an order of spins or orbitals brings, so the crystal may be unstable against one.", "The values with spin–orbit coupling rest on a further run, with no atom moved and the spins started along c. All the others leave it out.", "The hull is built from a list of measured and predicted phases of these elements, in the same method. Most of those were relaxed by a learned potential and then loosely by DFT, which in a few left the potential's cell as it was.", "The energies of the metals with a U, and of O₂, F₂ and Cl₂, each have a shift that is fitted to measured formation enthalpies.", "A label such as O1 counts that element's sites, in the structure's order.", "The formation energy is relative to hcp Zn, Fe's fitted energy, bcc Ta and O₂'s fitted energy.", "Our list of phases has no other structure of this formula, so none was compared.", "The relaxed crystal is itself among the listed phases, one from the Materials Project.", "In our tests on oxides, the gap in r²SCAN with a U missed measured ones by 0.5 eV on average, and was about as often too wide as too narrow.", "r²SCAN+U can choose the wrong magnetic order, or give one to a crystal that really has none."], "caution": "Some of these results are doubtful; see the notes after them.", "structure": {"cell": {"a": 19.196, "b": 5.923, "c": 5.203, "beta": 89.15}, "sites": [["Zn", "8f", 0.2204, 0.1527, 0.263], ["Fe", "4e", 0, 0.1481, 0.25], ["Ta", "8f", 0.1162, 0.3406, 0.7666], ["O", "8f", 0.0596, 0.1276, 0.9194], ["O", "8f", 0.0715, 0.3886, 0.4345], ["O", "8f", 0.1808, 0.3979, 0.0629], ["O", "8f", 0.1932, 0.1456, 0.6347]], "relaxed_in": "r²SCAN+U (U = 2.5 eV on Fe)", "before_relaxation": {"source": "a calculated one from the Materials Project", "space_group": "C2/c", "cell": {"a": 19.494, "b": 5.949, "c": 5.313, "beta": 90.43}, "sites": [["Zn", "8f", 0.218, 0.1531, 0.2706], ["Fe", "4e", 0, 0.1472, 0.25], ["Ta", "8f", 0.1155, 0.3432, 0.7666], ["O", "8f", 0.0597, 0.1249, 0.9031], ["O", "8f", 0.0701, 0.3869, 0.4306], ["O", "8f", 0.1774, 0.396, 0.0684], ["O", "8f", 0.1938, 0.1497, 0.6406]]}}, "values": {"formation_energy_eV_per_atom": -2.498, "energy_above_hull_meV_per_atom": 13, "band_gap_eV": 2.59, "gap_is_direct": false, "least_direct_gap_eV": 2.63, "density_g_per_cm3": 7.6, "volume_Å3_per_atom": 11.37, "magnetic_order": "antiferromagnetic", "kind_of_order_is_decided_in_this_method": true, "net_moment_μB_per_formula_unit": 0.0, "formation_energy_with_spin_orbit_eV_per_atom": -2.496, "band_gap_with_spin_orbit_eV": 2.57, "dimensions_of_bonding": 3, "is_polar": false, "nearest_neighbours_Å": {"Ta–O": 1.84, "Zn–O": 1.95, "Fe–O": 2.05}, "neighbours": {"Zn": "6 O (4 at 1.95 to 2.12 and 2 at 2.54 to 2.60 Å) [ZnO₆ octahedron, uneven bonds, angles 68 to 116°]", "Fe": "6 O (2 at 2.05, 2 at 2.19 and 2 at 2.21 Å) [FeO₆ octahedron, angles 83 to 100°]", "Ta": "6 O at 1.84 to 2.24 Å [TaO₆ octahedron, uneven bonds, angles 74 to 103°]", "O1": "1 Ta at 1.84 Å and 2 Fe at 2.05 and 2.19 Å", "O2": "2 Ta at 1.96 and 2.01 Å and 1 Fe at 2.21 Å", "O3": "3 Zn (1 at 1.95, 1 at 2.54 and 1 at 2.60 Å) and 2 Ta at 2.02 and 2.24 Å", "O4": "3 Zn (1 at 1.96, 1 at 2.00 and 1 at 2.12 Å) and 1 Ta at 1.99 Å"}, "shortest_distances_of_other_pairs_Å": {"Zn–Zn": 2.96, "Fe–Fe": 3.14, "Zn–Ta": 3.14, "Ta–Ta": 3.21, "Fe–Ta": 3.53}, "lowest_mixture_of_other_formulas": [{"formula": "FeTa2O6", "space_group": "P4_2/mnm", "share_of_atoms": 0.692, "formation_energy_eV_per_atom": -2.867, "structure_is_from": "the Materials Project"}, {"formula": "ZnO", "space_group": "P6_3mc", "share_of_atoms": 0.308, "formation_energy_eV_per_atom": -1.71, "structure_is_from": "the Materials Project"}], "energy_above_that_mixture_meV_per_atom": 13}, "notes_on_the_results": {"notes": ["The lowest orders that were compared lie within 1 meV per magnetic atom of each other, so in this method the crystal would order only below about 10 K, if at all, unless other pairs of spins couple more strongly.", "Through its 6 O, Zn shares a face with 1 Ta, edges with 6 Zn, and corners with 6 Ta. Through its 6 O, Fe shares edges with 2 Fe, and corners with 8 Ta. Through its 6 O, Ta shares a face with 1 Zn, edges with 2 Ta, and corners with 6 Zn and 4 Fe.", "Occupations of the d shells' natural orbitals, out of 1 for each spin, with U = 2.5 eV on Fe: Fe, majority 1.00 × 3, 0.99, 0.98 and minority 0.98, 0.12, 0.07, 0.03 × 2.", "The electrons with a U may settle in several states, and this is the lowest that a search found in this cell.", "The band gap is indirect, from the zone-boundary point k = (0.5, 0.5, 0) to the zone-boundary point k = (0, 0, 0.5). The least direct gap lies at a point near k = (0, 0.2, 0.5). Here k is in the reciprocal axes of the conventional cell."]}, "run_times": {"relaxation_and_ground_state": ["The learned potential PET-OMat, first guess at the structure, which DFT may not use (26 atoms): 8 s on 4 vCPUs (Intel Xeon).", "r²SCAN+U single point, 16 runs (spin-polarised): from 9 s (26 atoms, 36 k-points) to 99 s (26 atoms, 128 k-points) on 16 vCPUs (AMD EPYC), summing to 11 min.", "r²SCAN+U single point, 3 runs (26 atoms, light settings): from 11 s (36 k-points) to 63 s (25 k-points, spin-polarised) on 4 vCPUs (AMD EPYC), summing to 1.7 min.", "r²SCAN+U search for the lowest filling of the orbitals, 2 runs (26 atoms, 9 k-points, spin-polarised, light settings): 3.6 to 9.5 min each on 4 vCPUs (AMD EPYC).", "r²SCAN+U relaxation, 2 runs (26 atoms, 36 k-points, spin-polarised): 51 s (10 steps) and 59 s (6 steps) on 16 vCPUs (AMD EPYC).", "r²SCAN+U single point with band energies, 4 runs (26 atoms, spin-polarised): from 15 s (25 k-points, bands at 12 k-points) to 58 s (128 k-points, bands at 74 k-points) on 16 vCPUs (AMD EPYC), summing to 2.6 min.", "r²SCAN+U+SOC single point with band energies (26 atoms, 25 k-points, bands at 12 k-points): 45 s on 16 vCPUs (AMD EPYC).", "Together these used 5.4 vCPU-hours."]}}